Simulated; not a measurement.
{"step": "SiH* → H* + Si*", "face": "Rh(211)", "about": "Part of a network of reactions for the thermal atomic layer deposition of Rh on itself. The slab was cut from the crystal at rev-vdW-DF2's lattice (a = 3.811 Å), and is 8.4 Å thick, with its lowest 50% of atoms held. It has (111) terraces three atoms wide, between (100) steps. In rev-vdW-DF2's tests of this slab with Cl, CO and an adatom, a finer k-mesh than the energies' moved an energy of adsorption by up to 0.02 eV (1.3%), a wider cell (where the site was the same) by 0.006 eV (0.4%), and more held layers by 0.03 eV (1.7%), where the percentages are of those energies' mean size. The clean slab has no moment in rev-vdW-DF2, but r²SCAN+rVV10 has a magnetic state that is 2 meV an atom lower, which isn't used.", "method": "Plane-wave PAW DFT in our DFT code. rev-vdW-DF2 made the structures and vibrations, from starts that learned potentials proposed, and r²SCAN+rVV10, optB88-vdW and RPBE are single points on those structures. optB88-vdW is close kin to rev-vdW-DF2, so their agreement shows little, and RPBE has no dispersion, so it binds large fragments too weakly. A star marks what is adsorbed. Each fragment is alone in its cell on a clean face, where a film that grows is crowded and rough. Energies are electronic, with no zero-point energy unless they say so. The slab is Rh72, with its lowest 36 atoms held, in a cell of 1.07 nm² by 22.5 Å, with a dipole correction. Its k-mesh is 2×2 shifted for structures and 3×3 for energies, which are extrapolated from a Gaussian smearing of 0.2 eV. Each energy had a search for lower electronic states. rev-vdW-DF2's also tested for a magnet, and the other methods have spin only where it found one. Wavenumbers are with the slab held still, so by the reduced mass the stretch of a bond to one of its atoms is too low, by up to about half where that atom is much the lighter. Reactants and products are each at their lowest found, and apart, from runs that aren't among those timed here. Atoms count as bonded within 1.22 times the sum of their covalent radii plus 0.1 Å, and hollows of different stacking aren't told apart.", "search": "The learned potential PET-MAD began 18 scans and 40 guesses with the bonds half made, and refined the lowest, which it also tried at 24 other places. Another learned potential climbed from 32 copies of the lowest tops. DFT tried 2 of the lowest paths, and a lower one may exist. Moves between sites and conformers are taken to be faster than the step. One calculator jumped between all these structures, which is the likely cause of any warning on its trajectory's energy.", "known_errors": ["Against 15 barriers of small molecules on Ru, Rh, Ir and NiAl, derived from measurements (three are those of functionals that match molecular beams, one of them RPBE), the mean absolute error was 0.41 eV (46% of the mean size) in rev-vdW-DF2, 0.50 (55%) in r²SCAN+rVV10, 0.35 (39%) in optB88-vdW and 0.16 (18%) in RPBE. On average rev-vdW-DF2 put the 7 from the gas 0.56 eV (77%) too low, the 5 splittings on the surface 0.29 eV (31%) too low and the 3 recombinations 0.28 eV (22%) too high. In rev-vdW-DF2, 29 differences between them of over 0.2 eV (0.87 on average) were 58% off, and 86% had the right sign. So rev-vdW-DF2 missed our pass mark (0.2 eV and 25%, with differences under 50% off and 85% right in sign). RPBE met it. Trends between faces are barely tested. No measured case had a halogen, a precursor or a large ligand, or was on Mo or a silicide.", "A random 162 steps were searched again on PET-MAD alone, about three times as hard and from another seed. In rev-vdW-DF2 its top was over 0.1 eV lower (about 14% of a typical barrier) in 24, and that much higher in 11. Only 10 of the lower ones were converged saddles that lead to the products, and those were at most 0.5 eV lower.", "As a test of the program alone, VASP made r²SCAN+rVV10 single points on the same structures for 1099 steps of smaller fragments without spin. Its barriers differed from our DFT code's by a mean 0.004 eV (0.6% of their mean size), and by at most 0.03."], "outcome": "The top is a saddle that was converged on DFT's forces, with a negative curvature along its mode. DFT relaxations from its two sides gave the structures before and after it. Those could stop at 0.05 eV/Å, so either may be a shelf and no true minimum.", "top_above_the_reactants_eV": {"rev-vdW-DF2": 0.01, "r²SCAN+rVV10": 0.01, "optB88-vdW": 0.04, "RPBE": 0.03, "range": "0.03 eV, of values near zero (0.03 eV without RPBE)"}, "reaction_energy_eV": {"rev-vdW-DF2": -0.36, "r²SCAN+rVV10": -0.36, "optB88-vdW": -0.33, "RPBE": -0.31, "range": "0.05 eV, 15% of their mean size (0.03 eV without RPBE)", "signs": "agree"}, "rates": {"about": "By transition-state theory, at kT/h over the highest in free energy of the top and the two sides, with no tunnelling, diffusion or count of equivalent paths. Where two fragments meet, a constant is per site, and is to be multiplied by both coverages. The adsorbate's atoms vibrate harmonically on a rigid slab, with imaginary modes and those under 50 cm⁻¹ raised to that, which understates the entropy of what is loosely bound.", "°C": [200, 300, 400], "forward": {"rev-vdW-DF2_zero_point_change_to_the_top_eV": -0.06, "rev-vdW-DF2_prefactor_over_the_top_at_300_°C_per_s": "9.4e+12", "log10_rate_constant_per_s": {"rev-vdW-DF2": [13.0, 13.1, 13.1], "r²SCAN+rVV10": [13.0, 13.1, 13.1], "optB88-vdW": [13.0, 13.1, 13.1], "RPBE": [13.0, 13.1, 13.1], "range": [0.0, 0.0, 0.0], "range_without_RPBE": [0.0, 0.0, 0.0]}}, "backward": {"rev-vdW-DF2_zero_point_change_to_the_top_eV": -0.03, "rev-vdW-DF2_prefactor_over_the_top_at_300_°C_per_s": "8.7e+12", "log10_rate_constant_per_s": {"rev-vdW-DF2": [8.8, 9.6, 10.2], "r²SCAN+rVV10": [8.8, 9.6, 10.2], "optB88-vdW": [9.2, 9.9, 10.4], "RPBE": [9.4, 10.1, 10.6], "range": [0.6, 0.5, 0.4], "range_without_RPBE": [0.4, 0.3, 0.2]}}}, "in_rev-vdW-DF2": {"apart": {"SiH*": "Si to 5 Rh", "H*": "H to 2 Rh", "Si*": "Si to 5 Rh"}, "along_the_path": {"before": {"eV_against_the_top_on_the_structures_mesh": 0.0, "parting_Si1–H2_Å": 1.81, "bonded": "Si to 5 Rh; H to 1 Rh"}, "top": {"eV_against_the_top_on_the_structures_mesh": 0.0, "parting_Si1–H2_Å": 2.02, "bonded": "Si to 5 Rh; H to 1 Rh"}, "after": {"eV_against_the_top_on_the_structures_mesh": -0.35, "parting_Si1–H2_Å": 3.65, "bonded": "Si to 5 Rh; H to 3 Rh"}}, "at_the_top": {"bonds_to_the_slab_Å": {"Si1–Rh(s)": [2.36, 2.36, 2.44, 2.44, 2.52], "H2–Rh(s)": [1.63]}, "bader_charge_e": 0.64, "bader_charges_e": {"Si1": 0.8, "H2": -0.16}, "work_function_eV": {"clean": 5.15, "with_it": 5.13}, "d_band_centre_of_the_bonded_atoms_when_clean_eV": -1.76, "largest_move_of_a_slab_atom_Å": 0.25, "wavenumbers_cm-1": "297i 248 250 298 330 1695", "structure_Å": "Si1 0.00 0.00 0.45; H2 1.21 1.48 1.10; Rh(s) 1.24 -0.71 -1.43; Rh(s) -0.94 1.07 -1.43; Rh(s) 1.48 1.82 -0.48; Rh(s) -2.31 -0.67 0.05; Rh(s) -0.20 -2.40 0.05"}}, "run_times": ["a search for a fragment's poses with the learned potential PET-MAD (74 atoms): 137 s on 16 vCPUs (Intel Xeon).", "a search for a step's saddles with the learned potential PET-MAD (74 atoms): 453 s on 16 vCPUs (AMD EPYC).", "rev-vdW-DF2 search for a saddle and its ends in our DFT code, with the learned potential PET-MAD choosing the steps (74 atoms): 621 s on 16 vCPUs (AMD EPYC).", "rev-vdW-DF2 relaxation of a slab in our DFT code (72 atoms): 34 s on 16 vCPUs (AMD EPYC).", "rev-vdW-DF2 single point on a slab in our DFT code, with a search for lower electronic states, 3 runs (72 to 74 atoms): 15 to 287 s each on 16 vCPUs (AMD EPYC).", "r²SCAN+rVV10 single point on a slab in our DFT code, with a search for lower electronic states, 2 runs (72 to 74 atoms): 139 to 195 s each on 16 vCPUs (AMD EPYC).", "optB88-vdW single point on a slab in our DFT code, with a search for lower electronic states, 2 runs (72 to 74 atoms): 33 to 119 s each on 16 vCPUs (AMD EPYC, Intel Xeon).", "RPBE single point on a slab in our DFT code, with a search for lower electronic states, 2 runs (72 to 74 atoms): 38 to 44 s each on 16 vCPUs (AMD EPYC).", "searches for saddles and their ends with a learned potential, and not DFT (74 atoms): 18 s on one shared H100.", "rev-vdW-DF2 force constants of an adsorbate by finite differences in our DFT code (74 atoms): 197 s on 16 vCPUs (AMD EPYC)."]}